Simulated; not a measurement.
{"formula": "BaCaTe2", "space_group": "I4_1/amd", "property": "relaxed structure and formation energy", "method": {"name": "r²SCAN+rVV10", "program": "dft"}, "notes": ["A learned potential took the relaxation's first steps, and DFT finished it. No distortion of lower symmetry was looked for, except any that an order of spins or orbitals brings, so the crystal may be unstable against one.", "The values with spin–orbit coupling rest on a further run, with no atom moved. All the others leave it out.", "The hull is built from a list of measured and predicted phases of these elements, in the same method. Most of those were relaxed by a learned potential and then loosely by DFT, which in a few left the potential's cell as it was.", "The formation energy is relative to bcc Ba, fcc Ca and trigonal Te.", "The gap in r²SCAN+rVV10 is typically 20 to 30% too narrow, by our tests.", "With spin–orbit coupling a gap in r²SCAN+rVV10 is usually too narrow, so it needn't be nearer the real one than the gap without."], "caution": "Some of these results are doubtful; see the notes after them.", "structure": {"origin_choice": 2, "cell": {"a": 6.753, "c": 13.287}, "sites": [["Ba", "4a", 0, 0.75, 0.125], ["Ca", "4b", 0, 0.25, 0.375], ["Te", "8e", 0, 0.25, 0.1376]], "relaxed_in": "r²SCAN+rVV10", "before_relaxation": {"source": "a calculated one from the Alexandria database", "space_group": "I4_1/amd", "origin_choice": 2, "cell": {"a": 6.82, "c": 13.4}, "sites": [["Ba", "4a", 0, 0.75, 0.125], ["Ca", "4b", 0, 0.25, 0.375], ["Te", "8e", 0, 0.25, 0.1381]]}}, "values": {"formation_energy_eV_per_atom": -1.963, "energy_above_hull_meV_per_atom": 57, "cohesive_energy_eV_per_atom": 4.33, "band_gap_eV": 1.92, "gap_is_direct": true, "least_direct_gap_eV": 1.92, "density_g_per_cm3": 4.74, "volume_Å3_per_atom": 37.87, "magnetic_order": "none", "formation_energy_with_spin_orbit_eV_per_atom": -1.956, "band_gap_with_spin_orbit_eV": 1.65, "least_direct_gap_with_spin_orbit_eV": 1.65, "dimensions_of_bonding": 3, "is_polar": false, "nearest_neighbours_Å": {"Ca–Te": 3.15, "Ba–Te": 3.38}, "neighbours": {"Ba": "6 Te (4 at 3.38 and 2 at 3.49 Å) [BaTe₆ octahedron]", "Ca": "6 Te (2 at 3.15 and 4 at 3.38 Å) [CaTe₆ octahedron]", "Te": "3 Ca (1 at 3.15 and 2 at 3.38 Å) and 3 Ba (2 at 3.38 and 1 at 3.49 Å)"}, "lowest_mixture_of_other_formulas": [{"formula": "BaTe", "space_group": "Fm-3m", "share_of_atoms": 0.5, "formation_energy_eV_per_atom": -2.114, "structure_is_from": "the Materials Project"}, {"formula": "CaTe", "space_group": "Fm-3m", "share_of_atoms": 0.5, "formation_energy_eV_per_atom": -1.927, "structure_is_from": "the Materials Project"}], "energy_above_that_mixture_meV_per_atom": 57}, "notes_on_the_results": {"notes": ["Through its 6 Te, Ba shares edges with 4 Ba and 8 Ca, and corners with 4 Ba (Ba–Te–Ba 174°) and 2 Ca. Through its 6 Te, Ca shares edges with 8 Ba and 4 Ca, and corners with 2 Ba and 4 Ca (Ca–Te–Ca 174°).", "Another structure of this formula, one from Alexandria in space group R-3m, lies 31 meV per atom below the crystal. That structure has a formation energy of −1.995 eV per atom and 37.2 Å³ per atom, and is listed with 4 atoms in its primitive cell. On its own mesh of k-points, that structure's gap is 1.8 eV in r²SCAN+rVV10.", "No moments survive from a start with parallel spins.", "The band gap is direct, at Γ."], "on_the_method": {"known_error": "On compounds with a large volume per atom in our tests, it missed measured formation enthalpies by 0.06 eV per atom and volumes by 1.7% on average. Its competing phases and elements may have used any of our builds. Put on one zero, their energies agreed within 0.13 meV per atom in nine of ten, but about one magnetic run in fifty ended in another state."}}, "run_times": {"relaxation_and_ground_state": ["The learned potential PET-MAD, first guess at the structure, which DFT may not use (8 atoms): 14 s on 4 vCPUs (AMD EPYC).", "r²SCAN+rVV10 single point, 2 runs (8 atoms): 8 s (3×3×3 k-mesh) and 13 s (32 k-points, spin-polarised) on 4 vCPUs (Intel Xeon).", "r²SCAN+rVV10 relaxation (8 atoms, 32 k-points, 5 steps): 20 s on 4 vCPUs (Intel Xeon).", "r²SCAN+rVV10 relaxation (8 atoms, 147 k-points, 2 steps): 5 s on 16 vCPUs (AMD EPYC).", "r²SCAN+rVV10 single point with band energies, 2 runs (8 atoms, 32 k-points): 14 s (bands at 6 k-points) and 20 s (bands at 39 k-points) on 4 vCPUs (Intel Xeon).", "r²SCAN+rVV10+SOC single point with band energies, 2 runs (8 atoms, 3×3×3 k-mesh): 5 s (bands at 8 k-points) and 11 s (with a search for the band edges over many further k-points) on 16 vCPUs (AMD EPYC).", "Together these used 12 vCPU-minutes."]}}